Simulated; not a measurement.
{"formula": "Sr2CaPt", "space_group": "Cmcm", "property": "relaxed structure and formation energy", "method": {"name": "r²SCAN+rVV10", "program": "our DFT code", "known_error": "On layered crystals in our tests, it missed measured formation enthalpies by 0.08 eV per atom and volumes by 1.9% on average. Its competing phases and elements may have used any of our builds. Put on one zero, their energies agreed within 0.13 meV per atom in nine of ten, but about one magnetic run in fifty ended in another state."}, "notes": ["A learned potential took the relaxation's first steps, and DFT finished it. No distortion of lower symmetry was looked for, except any that an order of spins or orbitals brings, so the crystal may be unstable against one.", "The values with spin–orbit coupling rest on a further run, with no atom moved. All the others leave it out. In our tests on six compounds, our DFT code and VASP differed by 0.01 eV per atom on average in the coupling's effect on the formation energy.", "The hull is built from a list of measured and predicted phases of these elements, in the same method. Most of those were relaxed by a learned potential and then loosely by DFT, which in a few left the potential's cell as it was.", "In our tests the cohesive energies of 22 transition metals missed by 0.4 eV per atom on average, and a compound carries its elements' errors in proportion.", "The states at the Fermi level are averaged over about 0.1 eV.", "The formation energy is relative to fcc Sr (ferromagnetic in r²SCAN+rVV10, unlike the real metal; the moments lower that metal by about 8 meV per Sr atom), fcc Ca and fcc Pt."], "caution": "Some of these results are doubtful; see the notes after them.", "values": {"formation_energy_eV_per_atom": -0.531, "energy_above_hull_meV_per_atom": 37, "cohesive_energy_eV_per_atom": 3.59, "band_gap_eV": 0.0, "states_at_fermi_level_per_eV_per_atom": 0.44, "unenhanced_sommerfeld_coefficient_mJ_per_K2_per_mol_of_atoms": 1.03, "density_g_per_cm3": 4.85, "volume_Å3_per_atom": 35.15, "magnetic_order": "none", "formation_energy_with_spin_orbit_eV_per_atom": -0.504, "band_gap_with_spin_orbit_eV": 0.0, "states_at_fermi_level_with_spin_orbit_per_eV_per_atom": 0.39, "dimensions_of_bonding": 2, "is_polar": false, "nearest_neighbours_Å": {"Ca–Pt": 2.88, "Sr–Pt": 3.18}, "neighbours": {"Sr": "3 Pt (2 at 3.18 and 1 at 3.37 Å), 3 Sr (1 at 3.58 and 2 at 3.76 Å) and 2 Ca at 3.85 Å", "Ca": "2 Pt at 2.88 Å (93° apart) and 4 Sr at 3.85 Å", "Pt": "2 Ca at 2.88 Å (93° apart) and 6 Sr (4 at 3.18 and 2 at 3.37 Å)"}, "lowest_mixture_of_other_formulas": [{"formula": "SrCaPt", "space_group": "Pnma", "share_of_atoms": 0.441, "formation_energy_eV_per_atom": -0.742, "structure_is_by_analogy": true}, {"formula": "Sr6Pt", "space_group": "Pnma", "share_of_atoms": 0.412, "formation_energy_eV_per_atom": -0.323, "structure_is_from": "Alexandria"}, {"formula": "Ca7Pt3", "space_group": "Pnma", "share_of_atoms": 0.147, "formation_energy_eV_per_atom": -0.729, "structure_is_by_analogy": true}], "energy_above_that_mixture_meV_per_atom": 37}, "structure": {"cell": {"a": 4.176, "b": 13.648, "c": 9.868}, "sites": [["Sr", "8f", 0, 0.1468, 0.0686], ["Ca", "4c", 0, 0.4087, 0.25], ["Pt", "4c", 0, 0.7636, 0.25]], "relaxed_in": "r²SCAN+rVV10", "before_relaxation": {"source": "a calculated one from the Alexandria database", "space_group": "Cmcm", "cell": {"a": 4.21, "b": 13.682, "c": 9.971}, "sites": [["Sr", "8f", 0, 0.1467, 0.0675], ["Ca", "4c", 0, 0.4088, 0.25], ["Pt", "4c", 0, 0.7631, 0.25]]}}, "notes_on_the_results": {"notes": ["The strongest bonds, judged by their lengths, form layers, and the shortest contact between those is Sr–Sr at 4.23 Å.", "Another structure of this formula, one from Alexandria in space group Pnma, lies 8 meV per atom below the crystal. That structure has a formation energy of −0.539 eV per atom and 34.7 Å³ per atom, and is listed with 16 atoms in its primitive cell. On its own mesh of k-points, that structure's gap is zero in r²SCAN+rVV10.", "No moments survive from a start with parallel spins.", "The Sr–Sr contact of 4.23 Å isn't counted as a bond, but is at most 5% longer than the bonds in Sr metal, so the crystal's bonding may well be three-dimensional after all."]}, "run_times": {"relaxation_and_ground_state": ["The learned potential PET-MAD, first guess at the structure, which DFT may not use (8 atoms): 16 s on 4 vCPUs (Intel Xeon).", "Our DFT code, r²SCAN+rVV10 single point, 3 runs (8 atoms): from 10 s (120 k-points, light settings) to 50 s (120 k-points, spin-polarised, light settings) on 4 vCPUs, summing to 98 s.", "Our DFT code, r²SCAN+rVV10 relaxation, 2 runs (8 atoms): 10 s (144 k-points, 6 steps) and 16 s (400 k-points, 4 steps) on 16 vCPUs (AMD EPYC).", "Our DFT code, r²SCAN+rVV10 single point with band energies (8 atoms, 160 k-points, bands at 160 k-points): 9 s on 16 vCPUs (AMD EPYC).", "Our DFT code, r²SCAN+rVV10 single point with density of states (8 atoms, 96 k-points, 768-point k-mesh for the density of states): 11 s on 16 vCPUs (AMD EPYC).", "Our DFT code, r²SCAN+rVV10+SOC single point with density of states (8 atoms, 96 k-points, 768-point k-mesh for the density of states): 36 s on 16 vCPUs (AMD EPYC).", "Together these used 29 vCPU-minutes."]}}